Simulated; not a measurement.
{"formula": "Sr2NbWO6", "space_group": "Fm-3m", "property": "relaxed structure and formation energy", "method": {"name": "r²SCAN+U (U = 3 eV on W)", "program": "dft", "known_error": "On oxides and halides with a U in our tests, it missed measured formation enthalpies by 0.03 eV per atom and volumes by 1% on average. Its competing phases and elements may have used any of our builds. Put on one zero, their energies agreed within 0.13 meV per atom in nine of ten, but about one magnetic run in fifty ended in another state."}, "notes": ["A learned potential took the relaxation's first steps, and DFT finished it. No distortion of lower symmetry was looked for, except any that an order of spins or orbitals brings, so the crystal may be unstable against one.", "The values with spin–orbit coupling rest on a further run, with no atom moved and the spins started along c. All the others leave it out.", "The hull is built from a list of measured and predicted phases of these elements, in the same method. Most of those were relaxed by a learned potential and then loosely by DFT, which in a few left the potential's cell as it was.", "The energies of the metals with a U, and of O₂, F₂ and Cl₂, each have a shift that is fitted to measured formation enthalpies.", "The formation energy is relative to fcc Sr (ferromagnetic in r²SCAN, unlike the real metal; the moments lower that metal by about 8 meV per Sr atom), bcc Nb, W's fitted energy and O₂'s fitted energy.", "Our list of phases has no other structure of this formula, so none was compared.", "The relaxed crystal is itself among the listed phases, one from the Materials Project.", "Its gap is called direct or indirect in the zone of the magnetic cell, which is twice as large as the crystal's primitive cell and folds its bands.", "The formation energy isn't corrected for spin–orbit coupling.", "The gap in r²SCAN+U may be too narrow, but a U on Mo or W can also open a gap in a crystal that is really a metal.", "The magnetic orders were compared without spin–orbit coupling, which is strong on W, and can change which is lowest.", "r²SCAN+U can choose the wrong magnetic order, or give one to a crystal that really has none."], "caution": "Some of these results are doubtful; see the notes after them.", "structure": {"cell": {"a": 8.089}, "sites": [["Sr", "8c", 0.25, 0.25, 0.25], ["Nb", "4a", 0, 0, 0], ["W", "4b", 0.5, 0.5, 0.5], ["O", "24e", 0.2448, 0, 0]], "relaxed_in": "r²SCAN+U (U = 3 eV on W)", "before_relaxation": {"source": "a calculated one from the Materials Project", "space_group": "Fm-3m", "cell": {"a": 8.243}, "sites": [["Sr", "8c", 0.25, 0.25, 0.25], ["Nb", "4a", 0, 0, 0], ["W", "4b", 0.5, 0.5, 0.5], ["O", "24e", 0.2432, 0, 0]]}}, "values": {"formation_energy_eV_per_atom": -2.928, "energy_above_hull_meV_per_atom": 69, "band_gap_eV": 0.55, "gap_is_direct": false, "least_direct_gap_eV": 1.23, "density_g_per_cm3": 6.88, "volume_Å3_per_atom": 13.23, "magnetic_order": "antiferromagnetic", "kind_of_order_is_decided_in_this_method": true, "net_moment_μB_per_formula_unit": 0.0, "band_gap_with_spin_orbit_eV": 0.56, "dimensions_of_bonding": 3, "is_polar": false, "nearest_neighbours_Å": {"Nb–O": 1.98, "W–O": 2.06, "Sr–O": 2.86}, "neighbours": {"Sr": "12 O at 2.86 Å [SrO₁₂ cuboctahedron]", "Nb": "6 O at 1.98 Å [NbO₆ octahedron]", "W": "6 O at 2.06 Å [WO₆ octahedron]", "O": "1 Nb at 1.98 Å, 1 W at 2.06 Å (Nb–O–W 180°) and 4 Sr at 2.86 Å"}, "shortest_distances_of_other_pairs_Å": {"Sr–Nb": 3.5, "Sr–W": 3.5}, "lowest_mixture_of_other_formulas": [{"formula": "Sr5Nb4O15", "space_group": "P-3c1", "share_of_atoms": 0.6, "formation_energy_eV_per_atom": -3.308, "structure_is_from": "the Materials Project"}, {"formula": "Sr7W4O19", "space_group": "C2/m", "share_of_atoms": 0.25, "formation_energy_eV_per_atom": -2.918, "structure_is_from": "the Materials Project"}, {"formula": "SrWO4", "space_group": "I4_1/a", "share_of_atoms": 0.1, "formation_energy_eV_per_atom": -2.828, "structure_is_from": "the Materials Project"}, {"formula": "W", "share_of_atoms": 0.05}], "energy_above_that_mixture_meV_per_atom": 69}, "notes_on_the_results": {"notes": ["Through its 12 O, Sr shares faces with 6 Sr, 4 Nb and 4 W, and corners with 12 Sr. Through its 6 O, Nb shares faces with 8 Sr, and corners with 6 W. Through its 6 O, W shares faces with 8 Sr, and corners with 6 Nb.", "The lowest calculated mixture of competing phases rests on the fitted energy of W, with which that metal's compounds are usually off by 0.1 eV for each of its atoms, and seldom by over 0.3. Alloys and other metal-rich compounds of W are left out in r²SCAN+U, and one of them might lower the mixture.", "Occupations of the d shells' natural orbitals, out of 1 for each spin, with U = 3 eV on W: W, majority 0.94, 0.91 × 2, 0.29 × 2 and minority 0.27 × 2, 0.15 × 2, 0.13."]}, "run_times": {"relaxation_and_ground_state": ["The learned potential PET-MAD, first guess at the structure, which DFT may not use (10 atoms): 10 s on 4 vCPUs (AMD EPYC).", "r²SCAN+U single point, 14 runs: from 5 s (10 atoms, 5×5×5 k-mesh, light settings) to 24 s (10 atoms, 8×8×8 k-mesh, spin-polarised) on 4 vCPUs (AMD EPYC), summing to 3.1 min.", "r²SCAN+U single point, 3 runs (spin-polarised): from 12 s (20 atoms, 150 k-points) to 32 s (40 atoms, 64 k-points, light settings) on 16 vCPUs (AMD EPYC), summing to 57 s.", "r²SCAN+U search for the lowest filling of the orbitals (10 atoms, 3×3×3 k-mesh, spin-polarised, light settings): 52 s on 4 vCPUs (AMD EPYC).", "r²SCAN+U relaxation, 3 runs (spin-polarised): from 12 s (20 atoms, 64 k-points, 5 steps) to 15 s (10 atoms, 7×7×7 k-mesh, 7 steps) on 16 vCPUs (AMD EPYC), summing to 41 s.", "r²SCAN+U relaxation, 3 runs (10 atoms): from 10 s (5×5×5 k-mesh, 6 steps) to 16 s (5×5×5 k-mesh, spin-polarised, 4 steps) on 4 vCPUs (AMD EPYC), summing to 41 s.", "r²SCAN+U single point with band energies, 3 runs (20 atoms, spin-polarised): from 12 s (75 k-points, bands at 12 k-points) to 41 s (150 k-points, bands at 80 k-points) on 16 vCPUs (AMD EPYC), summing to 68 s.", "r²SCAN+U+SOC single point with band energies (20 atoms, 75 k-points, bands at 12 k-points): 21 s on 16 vCPUs (AMD EPYC).", "Together these used 69 vCPU-minutes."]}}